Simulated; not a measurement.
{"material": "amorphous Sn₇₇Ge₂₃ oxide", "nominal_atomic_percent": {"Ge": 7.67, "O": 66.67, "Sn": 25.67}, "how_its_cells_were_made": "The learned potential PET-MAD-S 1.6 cooled 6 melts of about 102 atoms (starting temperature 3400 to 3600 K) at 74 to 80 K/ps, with its pressure corrected to DFT's, to 45% of their starting temperature, and then to 300 K in a few ps. VASP, in r²SCAN+rVV10 without spin, then relaxed each glass's atoms and volume at 0 K. Springs kept the hot anions from pairing. So fast a quench leaves more disorder than a real glass has, and the composition may really crystallise or unmix.", "cell": "Number 1 of 6. One cell's values scatter about the glass's.", "atoms_in_the_cell": {"Ge": 8, "O": 68, "Sn": 26}, "structure": {"method": "A learned potential's quench, last relaxed in r²SCAN+rVV10 by our DFT code.", "cubic_cell_side_angstrom": 10.891, "positions_angstrom": {"Ge": [[10.66, 2.43, 0.26], [8.01, 0.34, 4.02], [5.8, 7.67, 8.41], [3.89, 1.41, 1.2], [3.52, 3.99, 2.89], [1.54, 3.36, 8.32], [6.15, 2.99, 2.88], [4.29, 0.04, 6.53]], "O": [[0.26, 9.27, 1.24], [0.43, 4.86, 8.24], [7.33, 5.43, 6.1], [1.73, 2.76, 3.81], [9.88, 8.27, 6.6], [4.37, 8.63, 8.47], [7.79, 7.6, 4.46], [5.14, 4.51, 2.25], [10.47, 10.81, 6.91], [8.51, 6.33, 8.3], [2.39, 5.24, 2.47], [9.77, 0.57, 4.45], [9.39, 3.96, 3.53], [5.62, 3.68, 7.22], [3.71, 4.47, 4.82], [9.14, 5.7, 10.71], [9.83, 5.53, 5.85], [7.19, 1.57, 3.18], [1.23, 6.65, 4.48], [3.38, 0.28, 8.04], [3.85, 0.04, 2.3], [2.9, 8.9, 0.3], [5.57, 2.08, 1.24], [0.64, 1.84, 8.06], [1.1, 3.36, 10.17], [9.77, 6.73, 2.45], [4.87, 1.6, 5.91], [6.37, 6.96, 10.01], [10.24, 1.56, 1.92], [10.87, 3.97, 1.33], [5.04, 6.05, 7.77], [6.09, 1.81, 9.31], [5.44, 10.07, 10.69], [8.15, 0.87, 8.18], [1.83, 3.74, 6.5], [10.69, 0.76, 10.53], [4.36, 2.46, 3.48], [10.49, 8.85, 3.59], [2.47, 0.76, 5.83], [6.57, 3.95, 4.36], [1.69, 9.66, 9.07], [2.63, 8.44, 3.25], [5.84, 10.81, 7.5], [1.16, 6.7, 0.73], [7.28, 10.25, 5.23], [10.35, 8.01, 9.45], [7.34, 6.29, 1.75], [4.74, 7.0, 4.95], [10.33, 2.88, 5.63], [4.45, 7.13, 1.56], [3.22, 0.94, 10.58], [1.53, 9.3, 6.01], [6.01, 8.89, 2.94], [6.23, 4.32, 10.27], [7.58, 3.58, 1.63], [7.42, 8.87, 8.86], [2.39, 6.66, 6.82], [9.16, 3.07, 10.27], [2.95, 2.98, 1.4], [8.72, 3.5, 7.61], [7.93, 0.61, 0.13], [7.9, 1.99, 5.8], [8.46, 8.77, 0.65], [3.7, 5.24, 10.51], [3.24, 3.18, 8.56], [8.43, 10.14, 2.66], [6.6, 7.88, 6.78], [4.28, 9.49, 5.51]], "Sn": [[9.43, 4.71, 9.0], [2.81, 7.85, 5.25], [5.38, 5.21, 5.75], [8.46, 7.03, 6.36], [10.7, 2.38, 3.7], [1.47, 10.84, 7.49], [9.59, 10.59, 1.02], [0.79, 7.54, 2.67], [7.15, 2.52, 10.87], [4.17, 9.0, 1.93], [4.72, 4.42, 8.92], [6.49, 1.85, 7.25], [8.5, 7.55, 9.96], [1.93, 4.76, 0.6], [8.48, 3.96, 5.37], [9.05, 5.0, 1.77], [10.53, 9.58, 5.34], [8.05, 8.07, 2.52], [1.02, 8.44, 10.5], [3.68, 10.06, 9.74], [3.09, 2.56, 5.29], [6.07, 8.63, 4.95], [5.59, 5.84, 0.73], [0.9, 5.55, 6.18], [9.62, 1.7, 7.14], [6.88, 10.68, 9.44]]}}, "density": {"method": "The volume that VASP's r²SCAN+rVV10 gave after the learned potential's quench.", "known_error": "It was 4% from the measured density (root mean square) in 45 oxide glasses and dense films.", "g_per_cm3": 6.11}, "thermal_conductivity": {"method": "Calculated by the harmonic theory of Allen and Feldman, in r²SCAN+rVV10 without spin, by our plane-wave PAW DFT code. That relaxed the cell's atoms again at its volume, to 0.003 eV/Å, and found its force constants by perturbation theory, at 500 eV and Γ. They were interpolated to 4×4×4 wavevectors, with the long-ranged forces of the Born charges. A mode's diffusivity sums its couplings to the others by the heat flux, and we gave that sum's delta function a Gaussian's standard deviation of 1.1 meV, which is four spacings of the lower half of the modes. The modes have Bose–Einstein statistics, and the structure is frozen at every temperature. Anharmonicity, the long free paths of sound waves, any electrons' heat and a film's interfaces are left out.", "known_error": "It usually reads low, and it failed its check on films. For about 55 bulk oxide glasses at room temperature, it gave a median 0.8 of the measured value, and 0.65 to 1.1 for eight in ten. About a quarter of those were measured as diffusivities, which we multiplied by our own heat capacities. For 19 oxide and nitride films the median was 0.8 too, but that range was 0.5 to 1.6, and it predicted the changes between one laboratory's films no better than assuming none. In–Zn and In–Ga–Zn oxides read 0.45 to 0.75, and no oxide of Hf or Zr could be checked. Other temperatures are nearly unchecked, and the cold values can be much lower still, as Si₃N₄'s was at 100 K.", "at_300_k_w_per_m_k": 0.784, "along_x_y_and_z_at_300_k_w_per_m_k": [0.744, 0.821, 0.788], "by_temperature_w_per_m_k": {"100 K": 0.419, "150 K": 0.563, "200 K": 0.663, "250 K": 0.734, "300 K": 0.784, "400 K": 0.847, "500 K": 0.883, "600 K": 0.904}}, "dielectric_response": {"method": "Perturbation theory in r²SCAN+rVV10 by our DFT code, on a shifted 2×2×2 mesh, with the ions' part from the harmonic modes at Γ. One soft mode can dominate that part in a cell.", "known_error": "These weren't themselves checked against measurements. In 356 oxide cells both constants were a median 2% above those of a method in VASP, whose static constant erred by about 25% against measured oxides. That one was 1.6 to 1.8 times too high for five of nine films with much La or Zr, and only 0.4 to 0.6 of the four highest measured constants, those of Nb₂O₅, SrTa₂O₆, LaLuO₃ and a bismuth borate.", "electronic_dielectric_constant": 4.1, "static_dielectric_constant": 13.3, "mean_born_charges_e": {"Ge": 3.8, "O": -2.03, "Sn": 4.15}}, "run_times": ["r²SCAN+rVV10 relaxation, perturbation theory with a field and Allen–Feldman sums in our DFT code (102 atoms): 584 s on 16 vCPUs (AMD EPYC)."]}